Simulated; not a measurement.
{"formula": "Ba2HoSbO6", "space_group": "Fm-3m", "property": "Seebeck coefficient against doping and temperature", "of": {"carriers": "electrons"}, "method": {"name": "Boltzmann equation at a constant relaxation time, on r²SCAN's bands with spin–orbit coupling", "program": "VASP 6.6.1 and BoltzTraP2 26.3.1", "known_error": "In our only tests with gaps over 1 eV in r²SCAN, on three oxides and TiCoSb, whose gaps reach 2.2 eV, it fell short of all 14 measured coefficients, typically by a third."}, "notes": ["The bands are VASP's, with its own PAW files, since our DFT code can't give spin–orbit coupling with the PAW files that we made to hold 4f in the core. So their gap without the coupling can differ from the ground state's.", "BoltzTraP2 interpolated the bands from 69 k-points that symmetry leaves distinct, and misses further points near the edges by about 1 meV.", "Each mass is that of one parabolic band with as many electrons and the same conductivity or Seebeck coefficient.", "While one sign of carrier conducts, the coefficient depends on how the relaxation time changes with energy, and not on its length. The second set of values has scattering in proportion to the density of states, which in doped crystals missed measurements by more, nearly always falling short, and sometimes had the wrong sign.", "Doping only moves the Fermi level in the static crystal's bands, which is crude at 10²¹ per cm³. Phonon drag and polarons are left out, and whether the crystal can be so doped or so heated isn't calculated.", "The remaining notes are on the crystal's structure and ground state.", "Ho is calculated as trivalent, with its 4f electrons held in the core, so their moment and levels are left out. Its PAW file is pslibrary's, regenerated with an added f projector that was set by agreement with VASP.", "The gap in r²SCAN is usually too narrow, but the 4f levels that are left out, above all Pr's and Tb's, can really lie inside a wide gap, and make the real one narrower still.", "The ground state's values with spin–orbit coupling are our DFT code's without it, plus the changes that VASP finds in r²SCAN, since our DFT code can't add it with our PAW files that hold 4f electrons in the core."], "caution": "Some of these results are doubtful; see the notes after them.", "values": {"net_doping_per_cm3": [1e+18, 1e+19, 1e+20, 1e+21], "seebeck_coefficient_microvolt_per_K": {"300 K": [-376, -188, -58, -37], "600 K": [-473, -279, -126, -71], "900 K": [-552, -357, -193, -100]}, "seebeck_coefficient_with_scattering_by_density_of_states_microvolt_per_K": {"300 K": [-324, -145, -28, -11], "600 K": [-412, -220, -54, -11], "900 K": [-464, -268, -89, -10]}, "conductivity_over_relaxation_time_1e18_per_ohm_m_s": {"300 K": [0.069, 0.68, 6.3, 46], "600 K": [0.065, 0.65, 6.0, 45], "900 K": [0.061, 0.6, 5.6, 42]}, "fermi_level_above_the_conduction_band_bottom_eV": {"300 K": [-0.05, 0.03, 0.18, 0.48], "600 K": [-0.15, -0.02, 0.16, 0.47], "900 K": [-0.28, -0.1, 0.12, 0.45]}, "conductivity_mass_in_electron_masses": {"300 K": [0.41, 0.41, 0.45, 0.61], "600 K": [0.43, 0.43, 0.47, 0.63], "900 K": [0.47, 0.47, 0.5, 0.66]}, "seebeck_mass_in_electron_masses": {"300 K": [0.4, 0.4, 0.42, 1.2], "600 K": [0.43, 0.43, 0.52, 1.2], "900 K": [0.52, 0.53, 0.65, 1.2]}, "highest_power_factor_over_relaxation_time_1e10_W_per_m_K2_s": {"300 K": 6.6, "600 K": 23, "900 K": 43}, "doping_at_that_power_factor_per_cm3": {"300 K": 7e+20, "600 K": 9e+20, "900 K": 1e+21}, "seebeck_coefficient_at_that_power_factor_microvolt_per_K": {"300 K": -44, "600 K": -75, "900 K": -100}, "with_a_coefficient_of_at_least_100_microvolt_per_K": {"highest_power_factor_over_relaxation_time_1e10_W_per_m_K2_s": {"300 K": 2.6, "600 K": 18}, "doping_at_that_power_factor_per_cm3": {"300 K": 2e+19, "600 K": 3e+20}, "seebeck_coefficient_at_that_power_factor_microvolt_per_K": {"300 K": -131, "600 K": -100}}, "gap_of_these_bands_eV": 4.61}, "structure": {"cell": {"a": 8.412}, "sites": [["Ba", "8c", 0.25, 0.25, 0.25], ["Ho", "4a", 0, 0, 0], ["Sb", "4b", 0.5, 0.5, 0.5], ["O", "24e", 0.2632, 0, 0]], "relaxed_in": "r²SCAN", "starting_structure": "a calculated one from the Materials Project"}, "ground_state": {"method": "r²SCAN", "program": "our DFT code", "energy_above_hull_meV_per_atom": 0, "magnetic_order_without_4f_moments": "none"}, "notes_on_the_results": {"notes": ["The bands have a gap of 4.61 eV, against a gap of 4.61 eV without spin–orbit coupling. The 4f electrons of Ho are held in the core. That leaves out their moments, which would scatter the carriers, and their levels, which may lie in the gap and trap them.", "Within 0.3 eV of their bottom, the conduction bands have minima at Γ (one valley) and at X (3 valleys, 0.29 eV higher). Valleys with a barrier of under 15 meV between them count as one.", "The highest power factor is sought among the dopings of 10¹⁷ to 10²¹ per cm³ that give the coefficient the carriers' own sign, and leave the Fermi level within 0.5 eV of the gap. At 900 K it is still rising at one of those limits. At 300 and 600 K its coefficient is under 100 μV/K in size, so the carriers' own conduction of heat would leave a poor thermoelectric."]}, "run_times": {"this_property": ["VASP, r²SCAN single point, 2 runs (10 atoms): 39 s (3×3×3 k-mesh, light settings) and 81 s (5×5×5 k-mesh) on 4 vCPUs (AMD EPYC).", "VASP, r²SCAN single point with band energies (10 atoms, 4×4×4 k-mesh, bands at 34 k-points): 3.1 min on 4 vCPUs (Intel Xeon).", "VASP, r²SCAN+SOC single point with band energies, 3 runs (10 atoms, 4×4×4 k-mesh): from 16 min (bands at 10 k-points) to 49 min (bands at 63 k-points) on 4 vCPUs (AMD EPYC), summing to 85 min.", "BoltzTraP2, band interpolation and Boltzmann transport (10 atoms, 24 bands, 69 irreducible k-points): 9 s on 4 vCPUs (Intel Xeon).", "BoltzTraP2, band interpolation and search for valleys (10 atoms, 24 bands, 69 irreducible k-points): 3 s on 4 vCPUs (Intel Xeon).", "Together these used 6.0 vCPU-hours."]}}